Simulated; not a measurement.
{"formula": "Mn3RhIr12", "space_group": "P4/mmm", "property": "magnetic moments under pressure", "method": {"name": "r²SCAN, from cells of slightly less and more volume with the shape and atoms relaxed, at 0 K", "program": "dft", "known_error": "In our tests of r²SCAN on three strongly magnetic metals, the net moment's fall with pressure was within 12% of the measured one in two of them, but three times too small in YFe₂, and in 29 crystals whose d ln m/d ln V was 1 or more, another meta-GGA found no magnetic order in half, and typically differed by a factor of two in the rest."}, "notes": ["The values leave out spin–orbit coupling.", "The remaining notes are on the crystal's structure and ground state.", "r²SCAN can give a metal moments that are too large, or that the real one lacks, and can choose the wrong order."], "structure": {"cell": {"a": 3.82, "c": 15.313}, "sites": [["Mn", "1a", 0, 0, 0], ["Mn", "2g", 0, 0, 0.2501], ["Rh", "1b", 0, 0, 0.5], ["Ir", "1c", 0.5, 0.5, 0], ["Ir", "1d", 0.5, 0.5, 0.5], ["Ir", "2h", 0.5, 0.5, 0.2494], ["Ir", "4i", 0, 0.5, 0.1252], ["Ir", "4i", 0, 0.5, 0.3748]], "relaxed_in": "r²SCAN", "starting_structure": "a calculated one from the Alexandria database"}, "values": {"log_moment_slope_with_log_volume": 1.24, "hydrostatic_bulk_modulus_GPa": 300}, "ground_state": {"method": "r²SCAN", "program": "dft", "energy_above_hull_meV_per_atom": 24, "magnetic_order": "antiferromagnetic"}, "notes_on_the_results": {"notes": ["With 2% less and more volume (steps of 0.02 in ln V), and the shape and atoms relaxed, in the same magnetic order, the pressure changes by +6.30 and −5.69 GPa, which is a bulk modulus of 300 GPa. Each 1% of volume changes a by 0.32% and c by 0.35%.", "The integral of the spin density's size, which is 0.80 μB per atom, changes by −2.56% when squeezed and by +2.42% when stretched, so d ln m/d ln V is 1.24."]}, "run_times": {"this_property": ["r²SCAN relaxation in a fixed cell, 5 runs (32 atoms, 196 k-points, spin-polarised): from 81 s (1 step) to 2.8 min (3 steps) on 16 vCPUs (Intel Xeon), summing to 12 min."]}}